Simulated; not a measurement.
{"formula": "SrAu10In", "space_group": "Pmmm", "property": "plasma frequency and Fermi velocity", "method": {"name": "r²SCAN", "program": "The DFT code and BoltzTraP2 26.3.1", "known_error": "In our tests on 28 metals, its plasma frequencies missed the measured ones by 13% in the median and were mostly too high, most of all in the magnets Fe and FeSn, at 1.7 and 2.6 times the measured."}, "notes": ["BoltzTraP2 interpolated the bands from 2518 irreducible k-points. The sums over the Fermi surface are at 300 K, without spin–orbit coupling. The plasma frequency is Drude's, unscreened. All electrons are taken to have one mean free path λ, which isn't calculated. Correlations that make electrons heavier are left out."], "structure": {"cell": {"a": 4.66, "b": 5.638, "c": 9.578}, "sites": [["Sr", "1a", 0, 0, 0], ["Au", "1d", 0.5, 0, 0.5], ["Au", "1f", 0.5, 0.5, 0], ["Au", "2q", 0, 0, 0.3411], ["Au", "2r", 0, 0.5, 0.1909], ["Au", "4v", 0.5, 0.2429, 0.2426], ["In", "1g", 0, 0.5, 0.5]], "relaxed_in": "r²SCAN", "starting_structure": "a calculated one from the Alexandria database"}, "values": {"plasma_frequency_eV": 4.68, "rms_fermi_velocity_1e5_m_per_s": 7.26, "resistivity_times_mean_free_path_1e-16_ohm_m2": 17.8, "lowest_plasma_frequency_eV": 4.02, "highest_plasma_frequency_eV": 5.56, "resistivity_times_mean_free_path_along_best_axis_1e-16_ohm_m2": 14.4, "resistivity_times_mean_free_path_along_worst_axis_1e-16_ohm_m2": 21.4}, "ground_state": {"method": "r²SCAN", "program": "dft", "energy_above_hull_meV_per_atom": 38, "magnetic_order": "none"}, "notes_on_the_results": {"notes": ["The plasma frequency is 5.56 eV along a, 4.31 along b and 4.02 along c, with a root mean square of 4.68. On their own k-mesh, these sums have 0.33 states per eV and atom at the Fermi level.", "The resistivity times λ is 14.4 × 10⁻¹⁶ Ω m² along a, 18.9 along b and 21.4 along c, with a harmonic mean of 17.8."]}, "run_times": {"this_property": ["r²SCAN single point with band energies, 13 runs (12 atoms, 180 k-points): from 13 s (bands at 360 k-points) to 68 s (bands at 320 k-points) on 16 vCPUs, summing to 7.2 min.", "BoltzTraP2, band interpolation and Boltzmann transport, 5 runs (12 atoms, 7 bands): from 6 s (69 irreducible k-points) to 47 s (2,518 irreducible k-points) on 4 vCPUs (AMD EPYC), summing to 82 s.", "Together these used 2.0 vCPU-hours."]}}